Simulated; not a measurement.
{"formula": "Y2MgGa3", "space_group": "Fmmm", "property": "electric field gradients and quadrupole couplings", "method": {"name": "r²SCAN", "program": "dft", "known_error": "In our tests on 74 crystals, 83 quadrupole couplings of various elements lay typically 10% from the measured ones, and within 25% four times in five, though small ones can be far off."}, "notes": ["The gradients are for atoms at rest. Vzz is the tensor's principal value of largest size. A coupling is the size of eQVzz/h, for the isotope's tabulated quadrupole moment Q (Stone, IAEA, INDC(NDS)-0833, 2021). A site's number counts its element's sites in the structure's order."], "caution": "Some of these results are doubtful; see the notes after them.", "values": {"sites": {"Y1": {"Vzz_1e21_V_per_m2": -4.18, "asymmetry": 0.25}, "Y2": {"Vzz_1e21_V_per_m2": -3.16, "asymmetry": 0.42}, "Mg": {"Vzz_1e21_V_per_m2": 2.31, "asymmetry": 0.09, "isotope": "25Mg", "quadrupole_coupling_size_MHz": 11.1, "highest_NQR_line_MHz": 3.34}, "Ga1": {"Vzz_1e21_V_per_m2": -3.17, "asymmetry": 0.06, "Vzz_axis": "along c (towards a neighbouring Mg)", "isotope": "69Ga", "quadrupole_coupling_size_MHz": 13.1, "highest_NQR_line_MHz": 6.56}, "Ga2": {"Vzz_1e21_V_per_m2": 5.85, "asymmetry": 0.86, "Vzz_axis": "along a", "isotope": "69Ga", "quadrupole_coupling_size_MHz": 24.2, "highest_NQR_line_MHz": 13.5}}}, "structure": {"cell": {"a": 7.249, "b": 9.019, "c": 15.562}, "sites": [["Y", "8f", 0.25, 0.25, 0.25], ["Y", "8g", 0.2456, 0, 0], ["Mg", "8i", 0, 0, 0.3329], ["Ga", "8i", 0, 0, 0.1638], ["Ga", "16m", 0, 0.2462, 0.082]], "relaxed_in": "r²SCAN", "starting_structure": "a calculated one from the Alexandria database"}, "ground_state": {"method": "r²SCAN", "program": "dft", "energy_above_hull_meV_per_atom": 83, "magnetic_order": "none"}, "notes_on_the_results": {"notes": ["By Löwdin's projections, Ga1's p orbital along the axis of Vzz holds 0.95 electrons, and the two across it 0.88 each on average; Ga2's p orbital along the axis of Vzz holds 0.77 electrons, and the two across it 0.87 each on average. These counts move charge from anions to cations, so they compare only between sites with like neighbours, and to about 0.03 electron. In our tests an imbalance of under 0.2 electron followed the gradient poorly.", "At Y1, Y2 and Mg, a coarser mesh of k-points may change the gradient by up to a quarter, or by 0.04 × 10²¹ V/m² where it is small.", "Where the asymmetry is near 1, Vzz's sign and axis say little."]}, "run_times": {"this_property": ["r²SCAN single point with electric field gradients, 2 runs (12 atoms): 10 s (384 k-points) and 15 s (720 k-points) on 16 vCPUs (AMD EPYC).", "r²SCAN single point (12 atoms, 384 k-points): 15 s on 16 vCPUs (AMD EPYC).", "Together these used 11 vCPU-minutes."]}}